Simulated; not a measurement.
{"formula": "Nb3Ir", "space_group": "Pm-3n", "property": "barrier to an atom's migration", "of": {"atom": "Nb", "mechanism": "vacancy", "path": "the easiest"}, "method": {"name": "r²SCAN in a supercell, on paths from nudged elastic bands in the learned potential PET-MAD", "program": "The DFT code, with UPET 0.3.1 and ASE 3.30 for the paths", "known_error": "For vacancies in eight pure metals in our tests, plain r²SCAN missed measured barriers by 0.12 eV on average."}, "notes": ["The barrier is the least energy, above the lowest form of one isolated vacancy, at which the hops that were found join into an endless path. The energy to make the vacancy, its binding to other defects, and zero-point motion are left out.", "The supercell has 64 atoms and repeats every 10.3 Å, with the crystal's lattice held. The vacancy is neutral, since the crystal is a metal.", "The potential's own figures come from structures that the learned potential PET-MAD relaxed and DFT didn't. The potential was trained on r²SCAN.", "Only hops between Nb's own sites were tried, though in an alloy a path through another element's may be lower.", "The search follows a limited number of forms and hops, and can miss a lower path.", "Fixed settings of the search for hops, unless a run says otherwise: BFGS relaxes the defect's forms to 0.015 eV/Å or for 150 steps, whichever comes first. Each hop is first relaxed halfway along, in up to 5 of the roomiest ways past the atoms in between. Only hops that may bear on a barrier, and a few more, get a band, by one of those ways. Another way gets one only if its middle lies below that band's top, so a lower way can be missed. A band starts with 5 to 9 images between its ends, and has springs of 1 eV/Å² and the improved tangent. FIRE moves it to 0.3 eV/Å or for 25 steps, and then, with its top image climbing and looser limits for the others, to 0.04 eV/Å or for 80 steps. A band that passes a resting place is split there. A top image that hasn't settled is then moved on its own, by BFGS. A hop is given up if its ends relax to other places, if over 0.12 eV/Å is left on its top image, or if an atom jumps over 2.2 Å between images. In a larger cell BFGS relaxes each form and saddle to 0.01 eV/Å or for 110 steps, with a saddle kept from moving along its unstable mode, or along its band if none is found. It counts as lost there if its fastest atom's distance to one of its 4 nearest neighbours changes by over 0.3 Å. Any band still running 120 minutes into the search is stopped, and so is any relaxation at 180 minutes.", "Fixed settings of the denser bands in PET-MAD: up to 12 hops that still have no saddle, and may decide the easiest path or the barrier that was asked for, get such bands from two starts, and keep the lower. Those have 7 to 35 images between their ends, whatever number the run has set, and springs of 5 eV/Å². FIRE moves them whole for up to 250 steps, and only then do their top images climb, by BFGS. They are given up 220 minutes into the search, and in this potential the search's other two limits on time are 180 minutes longer than usual.", "Fixed settings of DFT's correction of a hop: it takes up to 10 quasi-Newton steps, which start from the potential's force constants and move no atom over 0.2 Å. They end once the next is predicted to change the energy by under 0.02 eV, or 0.06 after the last that is allowed, and that change is added. A saddle whose first forces reach 0.15 eV/Å (rms) is also tested by a step off it, if any step is left.", "The values leave out spin–orbit coupling."], "caution": "Some of these results are doubtful; see the notes after them.", "values": {"barrier_eV": 0.85, "path_crosses_the_crystal": "along ⟨100⟩, or along a like direction in a separate row", "hops_calculated_in_DFT": [{"between": "two Nb sites", "length_Å": 2.57, "direction": "along ⟨100⟩", "saddle_above_the_lowest_form_eV": 0.85}], "neighbours_of_the_moving_atom": {"at_the_limiting_saddle": "2 Ir at 2.67 Å and 4 Nb at 2.94 Å", "nearest_other_atom_there": "Ir at 3.59 Å", "nearest_Ir_there_had_they_not_moved": "2.57 Å", "nearest_Ir_when_it_is_on_its_lattice_site": "4 at 2.88 Å"}, "by_the_learned_potential_alone": {"barrier_without_size_correction_eV": 0.46, "energies_along_the_limiting_hop_without_size_correction_eV": [0.0, 0.13, 0.36, 0.46, 0.36, 0.14, 0.0], "limiting_hop_bows_by_Å": 0.0}}, "structure": {"cell": {"a": 5.149}, "sites": [["Nb", "6c", 0.25, 0, 0.5], ["Ir", "2a", 0, 0, 0]], "relaxed_in": "r²SCAN", "starting_structure": "a measured one from the Crystallography Open Database"}, "ground_state": {"method": "r²SCAN", "program": "dft", "energy_above_hull_meV_per_atom": 0, "magnetic_order": "none"}, "notes_on_the_results": {"notes": ["The barrier isn't corrected for the strain between the defect and its periodic copies, which is often worth 0.1 eV. The potential's correction, from a cell of 256 atoms (17.8 Å), wasn't applied, since the potential misses r²SCAN's energy for a form or saddle here by over 0.2 eV. With the larger cell's energies, the potential's own barrier would go from 0.46 to 0.41 eV. No elastic band was run there, and its forms and saddles were only relaxed again, so one of them may have turned into another.", "On the potential's vacancy and saddle, r²SCAN found forces of 0.16 eV/Å (rms). Relaxing them in r²SCAN moved atoms by up to 0.12 Å. That took 2 steps for the vacancy and 1 step for the saddle.", "Of 2 candidate hops, the potential has a finished band for each. With no correction for the cell's size, it has the limiting hop's top at 0.46 eV. The lowest hop that this calculation left to the potential is one of 3.15 Å along ⟨211⟩, with its top at 1.90 eV.", "Joining hops into one network in all three directions takes 2.30 eV with a size correction, by a calculation that rests partly on structures which only the potential relaxed.", "In the supercell the potential has 0.46 eV for the saddle that limits its own easiest path, and on the same structures, with no atom moved, a second potential, PET-OMat, has 0.89 eV."]}, "run_times": {"this_property": ["The learned potential PET-MAD, relaxations and nudged elastic bands for a vacancy's hops, then single points of the smaller cell in PET-OMat (63 atoms, at least 2 paths, minima and saddles relaxed again with 255 atoms): 2.3 min on 16 vCPUs (AMD EPYC).", "The learned potential PET-MAD, finite-difference Hessian to precondition DFT's steps, 2 runs (63 atoms): 83 to 84 s each on 4 vCPUs (AMD EPYC).", "r²SCAN single point, 5 runs (63 atoms, 54 k-points): 56 s to 1.7 min each on 16 vCPUs (AMD EPYC), summing to 6.0 min.", "Together these used 2.4 vCPU-hours."]}}